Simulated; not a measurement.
{"formula": "Sr2VN3", "space_group": "C2/c", "property": "Seebeck coefficient against doping and temperature", "of": {"carriers": "holes"}, "method": {"name": "Boltzmann equation at a constant relaxation time, on r²SCAN's bands with spin–orbit coupling", "program": "The DFT code and BoltzTraP2 26.3.1", "known_error": "In our only tests with gaps over 1 eV in r²SCAN, on three oxides and TiCoSb, whose gaps reach 2.2 eV, it fell short of all 14 measured coefficients, typically by a third. Our checks add no k-points between the lines that a note describes, so a value can occasionally be off by several times what they show, above all where many bands cross near an edge, as in a supercell."}, "notes": ["Each mass is that of one parabolic band with as many holes and the same conductivity or Seebeck coefficient.", "The values without an axis are for grains of all orientations side by side. In so low a symmetry the axes are the conductivity's principal ones, which are found anew at each doping and temperature.", "While one sign of carrier conducts, the coefficient depends on how the relaxation time changes with energy, and not on its length. The second set of values has scattering in proportion to the density of states, which in doped crystals missed measurements by more, nearly always falling short, and sometimes had the wrong sign.", "The highest power factor is sought among the dopings of 10¹⁷ to 10²¹ per cm³ that give the coefficient the carriers' own sign, and leave the Fermi level within 0.5 eV of the gap.", "Doping only moves the Fermi level in the static crystal's bands, which is crude at 10²¹ per cm³. Phonon drag and polarons are left out, and whether the crystal can be so doped or so heated isn't calculated.", "The remaining notes are on the crystal's structure and ground state.", "The gap in r²SCAN is typically 20 to 30% too narrow, by our tests."], "structure": {"cell": {"a": 5.703, "b": 10.987, "c": 12.296, "beta": 90.75}, "sites": [["Sr", "8f", 0.2456, 0.1109, 0.4228], ["Sr", "8f", 0.2464, 0.1973, 0.8539], ["V", "8f", 0.2449, 0.4978, 0.3359], ["N", "4e", 0, 0.0237, 0.25], ["N", "4e", 0, 0.5516, 0.25], ["N", "8f", 0.2239, 0.3399, 0.3666], ["N", "8f", 0.2394, 0.0894, 0.0467]], "relaxed_in": "r²SCAN", "starting_structure": "a calculated one from the Materials Project"}, "values": {"net_doping_per_cm3": [1e+18, 1e+19, 1e+20, 1e+21], "seebeck_coefficient_microvolt_per_K": {"300 K": [625, 428, 236, 76], "600 K": [711, 513, 317, 133], "900 K": [759, 560, 363, 172]}, "seebeck_coefficient_with_scattering_by_density_of_states_microvolt_per_K": {"300 K": [559, 362, 176, 29], "600 K": [650, 452, 257, 78], "900 K": [703, 505, 308, 120]}, "seebeck_coefficient_by_axis_microvolt_per_K": {"best conducting": {"300 K": [630, 433, 240, 77], "600 K": [713, 515, 318, 134], "900 K": [760, 561, 364, 173]}, "second": {"300 K": [623, 425, 232, 65], "600 K": [701, 503, 306, 118], "900 K": [746, 548, 350, 157]}, "third": {"300 K": [608, 411, 225, 98], "600 K": [729, 531, 337, 164], "900 K": [780, 582, 384, 193]}}, "conductivity_over_relaxation_time_1e18_per_ohm_m_s": {"300 K": [0.019, 0.19, 1.9, 15], "600 K": [0.015, 0.15, 1.5, 12], "900 K": [0.011, 0.11, 1.1, 9.6]}, "conductivity_over_relaxation_time_by_axis_1e18_per_ohm_m_s": {"best conducting": {"300 K": [0.033, 0.33, 3.2, 27], "600 K": [0.026, 0.26, 2.5, 21], "900 K": [0.02, 0.2, 1.9, 17]}, "second": {"300 K": [0.018, 0.18, 1.8, 14], "600 K": [0.014, 0.14, 1.3, 10], "900 K": [0.0097, 0.097, 0.95, 7.8]}, "third": {"300 K": [0.0073, 0.072, 0.68, 5.4], "600 K": [0.0057, 0.057, 0.56, 5.0], "900 K": [0.0047, 0.047, 0.47, 4.3]}}, "undoped_seebeck_coefficient_microvolt_per_K": {"900 K": -355}, "undoped_seebeck_coefficient_with_scattering_by_density_of_states_microvolt_per_K": {"900 K": -792}, "undoped_seebeck_coefficient_by_axis_microvolt_per_K": {"best conducting": {"900 K": -548}, "second": {"900 K": 134}, "third": {"900 K": 161}}, "undoped_conductivity_over_relaxation_time_1e18_per_ohm_m_s": {"900 K": 8.6e-05}, "undoped_conductivity_over_relaxation_time_by_axis_1e18_per_ohm_m_s": {"best conducting": {"900 K": 0.00019}, "second": {"900 K": 5e-05}, "third": {"900 K": 2.3e-05}}, "undoped_carriers_of_each_sign_per_cm3": {"900 K": 2600000000000000.0}, "fermi_level_below_the_valence_band_top_eV": {"300 K": [-0.12, -0.06, 0.01, 0.11], "600 K": [-0.31, -0.19, -0.06, 0.08], "900 K": [-0.52, -0.34, -0.16, 0.04]}, "conductivity_mass_in_electron_masses": {"300 K": [1.5, 1.5, 1.5, 1.8], "600 K": [1.9, 1.9, 1.9, 2.3], "900 K": [2.5, 2.5, 2.5, 2.9]}, "seebeck_mass_in_electron_masses": {"300 K": [2.8, 2.8, 2.8, 2.6], "600 K": [2.7, 2.7, 2.7, 2.6], "900 K": [2.6, 2.6, 2.6, 2.5]}, "highest_power_factor_over_relaxation_time_1e10_W_per_m_K2_s": {"300 K": 13, "600 K": 23, "900 K": 29}, "doping_at_that_power_factor_per_cm3": {"300 K": 3e+20, "600 K": 6e+20, "900 K": 9e+20}, "seebeck_coefficient_at_that_power_factor_microvolt_per_K": {"300 K": 154, "600 K": 176, "900 K": 184}, "gap_of_these_bands_eV": 1.87}, "ground_state": {"method": "r²SCAN", "program": "dft", "energy_above_hull_meV_per_atom": 0, "magnetic_order": "none"}, "notes_on_the_results": {"notes": ["The bands have a gap of 1.87 eV, against a gap of 1.87 eV without spin–orbit coupling.", "The sums count the calculated bands' states within 1.2 eV of the band edges, with BoltzTraP2's limit on the Fermi function's argument (fd._FD_XMAX) set to 60. For the second set, our script finds the mean squared velocity at each energy in bins of 0.005 meV, on up to eight randomly shifted k-meshes.", "BoltzTraP2 interpolated the bands from 443 k-points that symmetry leaves distinct, and misses further points near the edges by about 2 meV. The crystal's lattice planes lie up to 12.3 Å apart, so each k-point near a band edge was put on a line of 12 across the zone, at right angles to those planes. As a check, the sums were repeated with lines of half as many, and with a Fourier series that is smoother from one line to the next, each time with other random shifts. That changes the given tables of Seebeck coefficients and conductivities by 5% or less, with a coefficient's size taken as at least 86 μV/K and at most 500.", "The undoped values hang on the gap, and the coefficient above all on the assumption that electrons and holes have the same relaxation time. At 900 K they hold only for a perfect crystal, since a real one's defects can outnumber so few carriers. At 300 and 600 K so few carriers cross the gap that they aren't given."]}, "run_times": {"this_property": ["r²SCAN+SOC single point with band energies, 5 runs (24 atoms, 30 k-points): from 38 s (bands at 39 k-points) to 5.3 min (bands at 127 k-points) on 16 vCPUs, summing to 11 min.", "BoltzTraP2, band interpolation and Boltzmann transport, 3 runs (24 atoms, 16 bands): from 20 s (443 irreducible k-points) to 22 s (308 irreducible k-points) on 4 vCPUs (AMD EPYC), summing to 62 s.", "Together these used 3.1 vCPU-hours."]}}